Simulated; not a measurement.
{"formula": "SnSe", "space_group": "Pnma", "property": "point defect", "of": {"defect": "N on Se's site"}, "method": {"name": "HSE06 supercell at one k-point, with the atoms held where r²SCAN+rVV10 left them after a search in PBEsol, and corrected for its size", "program": "VASP 6.6.1, with our DFT code for the band gap and the permittivities, and pydefect 0.10.1 for the correction"}, "notes": ["Charges from +1 to −1 were calculated, in a supercell of 48 atoms whose images lie 10.0 Å apart. There, at one mean-value k-point, away from Γ, VASP relaxed ten defect structures with PBEsol, and then, with r²SCAN+rVV10, the best at each charge that the defect held. A relaxation stops, often at its first step in the second functional, once it is predicted to gain under 4 meV more in the first or 8 meV in the second, and that gain is counted. One that runs out of steps may have up to 50 meV left. The size correction (after Kumagai and Oba) uses a static permittivity of 26 to 37 by axis.", "Only the nearest neighbours are listed, so longer bonds may be left out.", "A shallow level's depth isn't the hybrid's own, since the model takes its mass and permittivity from the study in r²SCAN."], "caution": "Some of these results are doubtful; see the notes after them.", "structure": {"cell": {"a": 11.528, "b": 4.121, "c": 4.577}, "sites": [["Sn", "4c", 0.1179, 0.25, 0.1162], ["Se", "4c", 0.3536, 0.25, 0.0145]], "relaxed_in": "r²SCAN+rVV10", "starting_structure": "a calculated one from the Open Quantum Materials Database"}, "values": {"host_band_gap_eV": 1.04, "stable_charges": [0, -1], "transition_levels": [{"charges": "0/-1", "above_valence_band_eV": 0.0, "below_conduction_band_eV": 1.04, "kind": "shallow acceptor"}]}, "ground_state": {"method": "r²SCAN+rVV10", "program": "our DFT code", "energy_above_hull_meV_per_atom": 0, "magnetic_order": "none"}, "notes_on_the_results": {"notes": ["VASP then ran HSE06 on two of the defect's structures and on the perfect cell, with the atoms held. Those are the states that were stable in r²SCAN or might become so, and the hybrid hasn't tested any other charge. The valence-band top is the perfect cell's highest level, moved by r²SCAN's step from its k-point to the true top, and the gap of 1.0 eV is HSE06's by our DFT code. These values leave out spin–orbit coupling, which narrows the ground state's gap by 0.03 eV.", "As the Fermi level rises through the gap, the defect's charge goes from 0 to −1. (0/−1) is shallow: no deeper state of its hole was found, and a hydrogen-like model with a calculated band mass of 0.38 free-electron masses binds it by under 0.01 eV. No positive state was found to be stable in the gap.", "Counting from the valence-band top, the study from r²SCAN+rVV10's energies, in the same gap, has (0/−1) shallow, under 0.01 eV from the valence-band top by a hydrogen-like model.", "At a charge of −1, it has 4 Sn at 2.24 to 2.28 Å, where Se had 3 Sn at 2.77 Å, and lies 0.4 Å off the site, and one Sn atom has moved 1.4 Å towards the defect's site.", "In HSE06 some of the charge is in a band at a charge of 0, so that state is left out.", "These further numbers aren't settled. A state at a charge of 0 isn't counted, since some of the charge is in a band. If it is counted, then by HSE06's own states, at 0 and −1, (0/−1) lies 0.12 eV above the valence-band top. The energy of so spread a hole depends on the cell. At its one k-point, the perfect crystal's highest filled level lies 0.08 eV below the valence-band top, and the hole gains up to 0.10 eV by exchange with itself.", "The remaining notes are on the crystal's structure and ground state.", "The crystal's relaxation began in space group Pmc2_1 with 8 atoms in the primitive cell, and ended within 0.03 Å of the higher symmetry of space group Pnma.", "At its size, the gap in r²SCAN+rVV10 is typically 20 to 40% too narrow, by our tests, and can be under half the real one."], "on_the_method": {"known_error": "Only two deep acceptors' levels were checked, which were 0.06 and 0.13 eV deeper than measured."}}, "run_times": {"this_property": ["Our DFT code, r²SCAN single point, 2 runs (8 atoms): 8 s (48 k-points) and 13 s (192 k-points) on 4 vCPUs (AMD EPYC).", "Our DFT code, r²SCAN single point with band energies, 3 runs (8 atoms, 48 k-points): from 11 s (bands at 27 k-points) to 17 s (bands at 50 k-points) on 4 vCPUs (AMD EPYC), summing to 45 s.", "Our DFT code, HSE06 single point with band energies (8 atoms, 72 k-points, bands at 5 k-points): 94 s on 16 vCPUs (AMD EPYC).", "Our DFT code, r²SCAN single point with band energies (8 atoms, 96 k-points, bands at 4 k-points): 16 s on 4 vCPUs (Intel Xeon).", "Our DFT code, r²SCAN DFPT Γ-point phonons, permittivity and Born charges with their ground state (8 atoms, 100 k-points, 440-point k-mesh for the density and further k-points of its own for the field's response): 2.2 min on 16 vCPUs (AMD EPYC).", "pydefect, finite-size charge corrections, 9 runs: 2 to 3 s each on 4 vCPUs (AMD EPYC), summing to 26 s.", "Its runs, timed or not, include those on the perfect crystal, and the semilocal search for the defect's structures."]}}